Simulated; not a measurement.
{"formula": "KCrSnO4", "space_group": "Pm", "property": "Bader charges", "method": {"name": "r²SCAN+U (U = 1 eV on Cr), with Bader's analysis of the density", "program": "our DFT code", "known_error": "In our tests on over 100 crystals, our DFT code's and VASP's mean charges of an element differed by 0.01 e in the median, and by about 0.3 e at most, in perchlorates, where our DFT code's match a calculation with all the electrons."}, "notes": ["A Bader charge is not an oxidation state: in a salt it's usually smaller, and in an alloy it also counts how the atoms share the space.", "Our own script averages the atoms' charges, and gives any maximum of the density on a bond between two like atoms of a non-metal or metalloid to those atoms.", "The values leave out spin–orbit coupling.", "The remaining notes are on the crystal's structure and ground state.", "In our tests on oxides, the gap in r²SCAN with a U missed measured ones by 0.5 eV on average, and was about as often too wide as too narrow.", "r²SCAN+U can choose the wrong magnetic order, or give one to a crystal that really has none."], "values": {"mean_charges_e": {"K": 0.87, "Cr": 1.84, "Sn": 2.49, "O": -1.3}, "mean_basin_volumes_Å3": {"K": 19.4, "Cr": 8.1, "Sn": 10.3, "O": 15.0}}, "structure": {"cell": {"a": 5.266, "b": 3.113, "c": 6.531, "beta": 104.96}, "sites": [["K", "1a", 0, 0, 0], ["Cr", "1a", 0.15, 0, 0.5098], ["Sn", "1b", 0.6435, 0.5, 0.4911], ["O", "1a", 0.5334, 0, 0.6635], ["O", "1a", 0.7725, 0, 0.3323], ["O", "1b", 0.035, 0.5, 0.6645], ["O", "1b", 0.2488, 0.5, 0.3427]], "relaxed_in": "r²SCAN+U (U = 1 eV on Cr)", "starting_structure": "a calculated one, made by putting other elements into a structure from the Materials Project or the Crystallography Open Database and relaxing it with the learned potential PET-OMat"}, "ground_state": {"method": "r²SCAN+U", "program": "our DFT code", "energy_above_hull_meV_per_atom": 19, "magnetic_order": "antiferromagnetic"}, "notes_on_the_results": {"notes": ["The basins leave out 6% of the cell, where the density is under 0.001 electrons per bohr³."]}, "run_times": {"this_property": ["Our DFT code, r²SCAN+U single point with Bader charges (14 atoms, 180 k-points, spin-polarised): 24 s on 16 vCPUs (Intel Xeon)."]}}